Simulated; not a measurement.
{"formula": "SrMnO3", "space_group": "Pm-3m", "property": "refractive index and optical absorption", "method": {"name": "r²SCAN+U by independent particles, moved to HSE06's gap, without excitons, local fields, phonons or spin–orbit coupling", "program": "dft", "known_error": "We have no test on magnets, and in our tests on 54 other crystals with direct gaps over 1.2 eV, it missed the refractive index measured below the gap by 3% on average."}, "notes": ["The onsets share the error of HSE06's gap. In our tests on 44 magnetic insulators of 3d metals, HSE06 missed the measured gap, mostly an edge of absorption, by 0.7 eV on average, and was usually too wide.", "The remaining notes are on the crystal's structure and ground state.", "In our tests on oxides, the gap in r²SCAN with a U missed measured ones by 0.5 eV on average, and was about as often too wide as too narrow.", "r²SCAN+U can choose the wrong magnetic order, or give one to a crystal that really has none."], "caution": "Some of these results are doubtful; see the notes after them.", "values": {"refractive_index_at_long_wavelengths": 2.63, "electronic_permittivity": 6.93, "refractive_index_at_589_nm": 3.13, "abbe_number": null, "onset_of_direct_absorption_at_1_per_μm_eV": 2.35, "onset_above_band_gap_eV": 0.45, "onset_of_direct_absorption_at_10_per_μm_eV": 2.4, "direct_absorption_at_589_nm_per_μm": 0.05, "efficiency_of_an_ideal_solar_cell_0.5_μm_thick_by_direct_absorption_percent": 12.8}, "measured": ["Measured: electronic permittivity 7.6 (cubic perovskite, ceramic, 300 K, infrared reflectivity above the phonon frequencies)."], "structure": {"cell": {"a": 3.798}, "sites": [["Sr", "1a", 0, 0, 0], ["Mn", "1b", 0.5, 0.5, 0.5], ["O", "3c", 0, 0.5, 0.5]], "relaxed_in": "r²SCAN+U (U = 1.7 eV on Mn)", "starting_structure": "a calculated one from the Open Quantum Materials Database"}, "ground_state": {"method": "r²SCAN+U", "program": "dft", "energy_above_hull_meV_per_atom": 40, "magnetic_order": "antiferromagnetic"}, "notes_on_the_results": {"notes": ["Every transition is moved up by 1.08 eV, which makes the least direct gap 1.90 eV, as in HSE06. That is also its band gap.", "The transition across r²SCAN+U's least direct gap is forbidden or nearly so: its Kane energy 2|p|²/m is under 0.01 eV. The first transition at that point whose mean Kane energy is 1 eV or more lies 0.50 eV higher.", "Direct absorption that is under 1 per μm, but can still matter in a thick piece, begins at the least direct gap of 1.90 eV.", "Up to 9 eV, the mean ε₂, smoothed by 0.1 eV, has peaks of 8.6 at 3.1 eV and 11 at 5.2 eV.", "Light of 589 nm lies above the direct gap, so the index there is the real part of a complex one, which we haven't tested and which can change fast with the wavelength. The index rises by 0.3884 from 656 to 486 nm, for an Abbe number of 5.5, which doesn't count, since the crystal absorbs at or near those wavelengths.", "Sunlight (AM1.5G) offers 16.9 mA/cm² above the band gap of 1.90 eV, of which a film 500 nm thick on a mirror, with no reflection at its front, absorbs 8.8. With only the radiative loss of a perfect absorber with that gap, a film's efficiency would be 12.8%. That is as uncertain as the absorption near the edge.", "The shift exceeds the gap that it corrects, so the strength of the absorption near the edge is uncertain. Where that absorption is strong, the index is uncertain too, even at long wavelengths. In a magnet one shift for all transitions is crude, and those within an ion's own shell, which colour many such crystals, are missing.", "The remaining notes are on the crystal's structure and ground state.", "The crystal's relaxation began in space group I4/mcm with 10 atoms in the primitive cell, and ended within 0.03 Å of the higher symmetry of space group Pm-3m.", "The crystal lies 40 meV per atom above another structure of this formula, one from the Materials Project in space group C222_1."]}, "run_times": {"this_property": ["HSE06 single point with band energies (10 atoms, 75 k-points, bands at 2 k-points, spin-polarised): 20 s on 16 vCPUs (Intel Xeon).", "r²SCAN+U single point with independent-particle optics (10 atoms, 7×7×7 k-mesh, 90 bands, k·p interpolation between the k-points, spin-polarised): 2.2 min on 4 vCPUs (Intel Xeon).", "r²SCAN+U single point with independent-particle optics (10 atoms, 7×7×7 k-mesh, 1 k-point for the optics, 33 empty bands, spin-polarised): 59 s on 4 vCPUs (Intel Xeon).", "Together these used 18 vCPU-minutes."]}}